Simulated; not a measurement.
{"formula": "HgZnTe2", "space_group": "P-4m2", "property": "point defect", "of": {"defect": "Hg on Zn's site"}, "method": {"name": "r²SCAN+rVV10 supercell at one k-point, searched from several starting structures in PBEsol, corrected for its size, and set against HSE06's band edges", "program": "VASP 6.6.1, with our DFT code for the band edges and the permittivity, and pydefect 0.10.1 for the correction"}, "notes": ["The remaining notes are on the crystal's structure and ground state.", "The ground state's two gaps alone don't show whether spin–orbit coupling has inverted the bands.", "Without spin–orbit coupling, a narrow gap in r²SCAN+rVV10 of a compound of Sb, Te, Hg or Tl can be too wide as well as too narrow.", "With spin–orbit coupling a gap in r²SCAN+rVV10 is usually too narrow, unless the bands are inverted, so it needn't be nearer the real one than the gap without."], "caution": "Some of these results are doubtful; see the notes after them.", "structure": {"cell": {"a": 4.439, "c": 6.341}, "sites": [["Hg", "1a", 0, 0, 0], ["Zn", "1c", 0.5, 0.5, 0.5], ["Te", "2g", 0, 0.5, 0.2717]], "relaxed_in": "r²SCAN+rVV10", "starting_structure": "a calculated one from the Materials Project"}, "values": {"host_band_gap_eV": 0.97, "stable_charges": [0], "transition_levels": [], "formation_energy_with_fermi_level_at_valence_band_top_eV": {"+2": 0.97, "+1": 0.41, "0": 0.0}, "formation_energy_with_fermi_level_in_mid_gap_eV": 0.0, "growth_for_these_energies": {"favours_the_defect": "most", "chemical_potentials_from_elements_at_0_K_eV": {"Hg": 0.0, "Zn": -0.75}, "in_equilibrium_with": ["the phases into which the crystal would decompose, in its place", "solid HgTe from the Materials Project", "solid ZnTe from the Materials Project"]}}, "ground_state": {"method": "r²SCAN+rVV10", "program": "our DFT code", "energy_above_hull_meV_per_atom": 11, "magnetic_order": "none"}, "notes_on_the_results": {"notes": ["Charges from +2 to −2 were calculated, in a supercell of 48 atoms whose images lie 11.8 Å apart. There, at one mean-value k-point, away from Γ, VASP relaxed 14 defect structures with PBEsol, and then, with r²SCAN+rVV10, the best at each charge that the defect held. A relaxation stops, often at its first step in the second functional, once it is predicted to gain under 4 meV more in the first or 8 meV in the second, and that gain is counted. One that runs out of steps may have up to 50 meV left. The size correction (after Kumagai and Oba) uses a static permittivity of 14.2 to 17.1 by axis. Across a direct gap of only 0.54 eV that permittivity may be too large, and so the correction too small.", "Aligned by the mean electrostatic potential, HSE06's valence-band top lies 0.22 eV below r²SCAN+rVV10's, and its conduction-band bottom 0.24 eV above r²SCAN+rVV10's, whose gap is 0.51 eV with the supercell's settings. These values leave out spin–orbit coupling, which narrows the ground state's gap by 0.25 eV. Unless it is said below, a deep level stays put while those edges move, so its depth changes by that edge's shift.", "The defect is neutral at every Fermi level, with no level in the gap. No positive state was found to be stable in the gap (though the crossing (+1/0) lies only 0.42 eV inside the valence band).", "At a charge of 0, it has 4 Te at 2.80 Å, where Zn had 4 Te at 2.65 Å.", "These energies put the crystal 11 meV per atom above its competing phases of other formulas, which is within the functional's error, so it is taken as level with them, which narrows the chemical potentials' range or fixes them.", "At a charge of +2 and +1, where it isn't stable, the last carriers may be the band's own, which only so small a cell holds near the defect. An electron that might trap itself beside it wasn't sought. Only the nearest neighbours are listed, so longer bonds may be left out.", "The remaining notes are on the crystal's structure and ground state.", "Another structure of this formula, one built by analogy in space group I-42d, lies 8 meV per atom below the crystal."], "on_the_method": {"known_error": "This sort of defect wasn't checked systematically, but donors' levels deeper than 0.1 eV were 0.4 eV from measured ones on average, and anion vacancies' 0.6 eV; formation energies were 0.5 eV off for Schottky and Frenkel pairs, nearly all in halides, and a like calculation of neutral oxygen vacancies was 0.8 eV off."}}, "run_times": {"this_property": ["Our DFT code, r²SCAN single point, 2 runs (4 atoms): 7 s (72 k-points) and 8 s (294 k-points) on 4 vCPUs (AMD EPYC).", "Our DFT code, r²SCAN single point with band energies, 2 runs (4 atoms, 245 k-points): 7 s (bands at 3 k-points) and 15 s (bands at 100 k-points) on 4 vCPUs (AMD EPYC).", "Our DFT code, HSE06 single point (4 atoms, 108 k-points): 26 s on 16 vCPUs (Intel Xeon).", "Our DFT code, r²SCAN single point with band energies (4 atoms, 245 k-points, bands at 4 k-points): 8 s on 4 vCPUs (Intel Xeon).", "Our DFT code, r²SCAN DFPT Γ-point phonons, permittivity and Born charges with their ground state (4 atoms, 294 k-points, further k-points of its own for the field's response): 88 s on 16 vCPUs (Intel Xeon).", "pydefect, finite-size charge corrections, 13 runs: 2 to 4 s each on 4 vCPUs (Intel Xeon), summing to 40 s.", "Its runs, timed or not, include those on the perfect crystal, and any on an element, but not those behind its hull of competing phases."]}}